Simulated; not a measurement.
{"formula": "Ge8Se7S", "space_group": "P-1", "property": "point defect", "of": {"defect": "interstitial H"}, "method": {"name": "r²SCAN+rVV10 supercell at one k-point, searched from several starting structures in PBEsol, corrected for its size, and set against HSE06's band edges, with the energies of the states that are stable or nearly so from a larger supercell of 192 atoms", "program": "VASP 6.6.1, with our DFT code for the band edges and the permittivity, and pydefect 0.10.1 for the correction", "known_error": "Hydrogen's levels were 0.07 eV from measured ones on average in eight semiconductors; formation energies were 0.5 eV off for Schottky and Frenkel pairs, nearly all in halides, and a like calculation of neutral oxygen vacancies was 0.8 eV off; those tests had no larger supercell."}, "notes": ["Charges from +1 to −1 were calculated, in a supercell of 96 atoms whose images lie 12.4 Å apart. There, at one mean-value k-point, away from Γ, VASP relaxed 56 defect structures with PBEsol, and then, with r²SCAN+rVV10, the best at each charge that the defect held. A relaxation stops, often at its first step in the second functional, once it is predicted to gain under 4 meV more in the first or 8 meV in the second, and that gain is counted. One that runs out of steps may have up to 50 meV left. The size correction (after Kumagai and Oba) uses a static permittivity of 17 to 22 by axis.", "H₂ is taken as no richer than at 1000 K and 1 bar, and all else is at 0 K. Steam and hydrogen's other gaseous compounds are counted only as solids at 0 K, so in a crystal that hydrogen reduces easily the true formation energy is higher.", "Only its likeliest places were calculated, so a lower one may have been missed. Only the nearest neighbours are listed, so longer bonds may be left out."], "caution": "The crystal's structure or ground state is in some doubt; see the notes after the results.", "structure": {"cell": {"a": 8.805, "b": 8.805, "c": 11.539, "alpha": 73.81, "beta": 73.65, "gamma": 62.17}, "sites": [["Ge", "2i", 0.088, 0.2162, 0.1227], ["Ge", "2i", 0.0898, 0.4721, 0.6256], ["Ge", "2i", 0.1533, 0.0244, 0.8768], ["Ge", "2i", 0.1587, 0.7781, 0.3762], ["Ge", "2i", 0.3332, 0.7267, 0.6297], ["Ge", "2i", 0.3495, 0.4641, 0.1214], ["Ge", "2i", 0.4004, 0.2845, 0.8785], ["Ge", "2i", 0.409, 0.0274, 0.3754], ["Se", "2i", 0.0305, 0.5211, 0.1459], ["Se", "2i", 0.1023, 0.0964, 0.3512], ["Se", "2i", 0.1471, 0.1537, 0.6481], ["Se", "2i", 0.2808, 0.7701, 0.1469], ["Se", "2i", 0.358, 0.3437, 0.3496], ["Se", "2i", 0.3936, 0.4076, 0.6505], ["Se", "2i", 0.4698, 0.9778, 0.8529], ["S", "2i", 0.2156, 0.7361, 0.8467]], "relaxed_in": "r²SCAN+rVV10", "starting_structure": "an ordered model of a disordered alloy, made by putting other elements into a structure from the Materials Project or the Crystallography Open Database and relaxing it with the learned potential PET-OMat"}, "values": {"host_band_gap_eV": 1.41, "stable_charges": [1, -1], "transition_levels": [{"charges": "+1/-1", "above_valence_band_eV": 0.74, "below_conduction_band_eV": 0.67}], "formation_energy_with_fermi_level_at_valence_band_top_eV": {"+1": 0.85, "-1": 2.33}, "formation_energy_with_fermi_level_in_mid_gap_eV": 1.55, "growth_for_these_energies": {"favours_the_defect": "most", "chemical_potentials_from_elements_at_0_K_eV": {"H": -0.71}, "in_equilibrium_with": ["H₂ gas at 1000 K and 1 bar"]}}, "ground_state": {"method": "r²SCAN+rVV10", "program": "our DFT code", "energy_above_hull_meV_per_atom": 30, "magnetic_order": "none"}, "notes_on_the_results": {"notes": ["Aligned by the mean electrostatic potential, HSE06's valence-band top lies 0.14 eV below r²SCAN+rVV10's, and its conduction-band bottom 0.20 eV above r²SCAN+rVV10's, whose gap is 1.07 eV with the supercell's settings. Unless it is said below, a deep level stays put while those edges move, so its depth changes by that edge's shift.", "With r²SCAN+rVV10, VASP also relaxed the states that are stable or nearly so in a larger supercell, of 192 atoms whose images lie 16.4 Å apart, and corrected them likewise. That changed their energies by −0.02 eV at +1 and −0.02 eV at −1. The results include those changes, while the structures and any other state's energy are the first cell's. Counting from the valence-band top, the first cell alone gave (+1/−1) at 0.74 eV.", "The level (+1/−1) takes more than one electron at once (negative U), and there the charge 0 lies 0.66 eV higher by a hydrogen-like estimate.", "At a charge of +1, it has 1 S at 1.34 Å, and one Ge atom has moved 0.9 Å away from it. At a charge of −1, it has 2 Ge at 1.76 Å.", "The remaining notes are on the crystal's structure and ground state.", "At its size, the gap in r²SCAN+rVV10 is typically 20 to 40% too narrow, by our tests, and can be under half the real one."]}, "run_times": {"this_property": ["Our DFT code, r²SCAN single point, 2 runs (32 atoms): 56 s (18 k-points) and 95 s (60 k-points) on 4 vCPUs (Intel Xeon).", "Our DFT code, r²SCAN single point with band energies (32 atoms, 18 k-points, bands at 68 k-points): 4 s on one H100 GPU.", "Our DFT code, r²SCAN single point with band energies, 2 runs (32 atoms): 54 s (32 k-points, bands at 4 k-points) and 77 s (18 k-points, bands at 52 k-points) on 4 vCPUs (Intel Xeon 6975P-C).", "Our DFT code, HSE06 single point with band energies (32 atoms, 12 k-points, bands at 9 k-points): 14 min on 32 vCPUs (Intel Xeon).", "Our DFT code, r²SCAN DFPT Γ-point phonons, permittivity and Born charges with their ground state (32 atoms, 48 k-points, 100-point k-mesh for the density and further k-points of its own for the field's response): 9.6 min on 32 vCPUs (AMD EPYC).", "pydefect, finite-size charge corrections, 58 runs: 2 to 4 s each on 4 vCPUs, summing to 2.6 min.", "Its runs, timed or not, include those on the perfect crystal, and any on an element, but not those behind its hull of competing phases."]}}